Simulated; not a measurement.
{"formula": "HfCo6Zn5", "space_group": "Cmmm", "property": "plasma frequency and Fermi velocity", "method": {"name": "r²SCAN", "program": "The DFT code and BoltzTraP2 26.3.1", "known_error": "In our tests on 28 metals, its plasma frequencies missed the measured ones by 13% in the median and were mostly too high, most of all in the magnets Fe and FeSn, at 1.7 and 2.6 times the measured."}, "notes": ["BoltzTraP2 interpolated the bands from 2151 irreducible k-points. The sums over the Fermi surface are at 300 K, without spin–orbit coupling. The plasma frequency is Drude's, unscreened. All electrons are taken to have one mean free path λ, which isn't calculated. Correlations that make electrons heavier are left out.", "These are the figures of the magnetic order that is given, and can change much with that order.", "The remaining notes are on the crystal's structure and ground state.", "r²SCAN puts the magnetic metals Cr, Fe and Co too low in energy beside many of their compounds, so one that has been made can seem unstable, most of all where that element is among its competing phases.", "r²SCAN can give a metal moments that are too large, or that the real one lacks, and can choose the wrong order."], "values": {"plasma_frequency_eV": 2.74, "rms_fermi_velocity_1e5_m_per_s": 2.52, "resistivity_times_mean_free_path_1e-16_ohm_m2": 18.4, "lowest_plasma_frequency_eV": 2.25, "highest_plasma_frequency_eV": 3.49, "resistivity_times_mean_free_path_along_best_axis_1e-16_ohm_m2": 11.8, "resistivity_times_mean_free_path_along_worst_axis_1e-16_ohm_m2": 26.1}, "structure": {"cell": {"a": 4.155, "b": 12.468, "c": 5.814}, "sites": [["Hf", "2a", 0, 0, 0], ["Co", "4l", 0, 0.5, 0.2597], ["Co", "8n", 0, 0.1732, 0.2576], ["Zn", "2d", 0, 0, 0.5], ["Zn", "4i", 0, 0.336, 0], ["Zn", "4j", 0, 0.3393, 0.5]], "relaxed_in": "r²SCAN", "starting_structure": "a guess, made by putting other elements into a known structure and scaling its cell"}, "ground_state": {"method": "r²SCAN", "program": "dft", "energy_above_hull_meV_per_atom": 124, "magnetic_order": "antiferromagnetic"}, "notes_on_the_results": {"notes": ["The plasma frequency is 3.49 eV along a, 2.31 along b and 2.25 along c, with a root mean square of 2.74. On their own k-mesh, these sums have 0.57 states per eV and atom at the Fermi level.", "The resistivity times λ is 11.8 × 10⁻¹⁶ Ω m² along a, 25.1 along b and 26.1 along c, with a harmonic mean of 18.4."]}, "run_times": {"this_property": ["r²SCAN single point with band energies, 18 runs (24 atoms, 288 k-points, spin-polarised): from 62 s (bands at 132 k-points) to 3.7 min (bands at 320 k-points) on 16 vCPUs, summing to 44 min.", "BoltzTraP2, band interpolation and Boltzmann transport, 5 runs (24 atoms, 28 bands): from 4 s (56 irreducible k-points) to 31 s (2,151 irreducible k-points) on 4 vCPUs (Intel Xeon), summing to 57 s.", "Together these used 12 vCPU-hours."]}}